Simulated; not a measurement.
{"material": "amorphous Ni₅₅Zr₂₆N₁₀W₉", "nominal_atomic_percent": {"N": 10.0, "Ni": 55.0, "W": 9.0, "Zr": 26.0}, "how_its_cells_were_made": "The learned potential PET-MAD-S 1.6 cooled 6 melts of about 100 atoms (starting temperature 3500 to 4200 K) at 77 to 92 K/ps, with its pressure corrected to DFT's, to 45% of their starting temperature, and then to 300 K in a few ps. VASP, in r²SCAN at one k-point, without spin, then relaxed each glass's atoms and volume at 0 K. Springs keep nitrogen atoms from pairing while a cell is hot, so a real melt might lose that nitrogen as gas. So fast a quench leaves more disorder than a real glass has, and the composition may really crystallise or unmix.", "cell": "Number 1 of 6. One cell's values scatter about the glass's.", "atoms_in_the_cell": {"N": 10, "Ni": 55, "W": 9, "Zr": 26}, "structure": {"method": "A learned potential's quench, relaxed in r²SCAN by VASP.", "cubic_cell_side_angstrom": 11.079, "positions_angstrom": {"N": [[4.45, 7.53, 8.71], [10.95, 1.91, 0.55], [6.77, 2.21, 4.81], [8.12, 4.15, 0.71], [9.64, 3.31, 4.29], [7.14, 7.4, 8.41], [6.04, 4.38, 3.05], [5.36, 5.72, 10.23], [6.02, 9.8, 9.35], [7.7, 10.11, 6.93]], "Ni": [[4.07, 4.79, 3.35], [2.9, 2.36, 2.61], [1.48, 0.68, 6.17], [10.61, 5.43, 2.13], [5.63, 8.83, 4.72], [4.67, 6.5, 5.6], [11.03, 1.17, 9.77], [7.61, 8.96, 3.32], [2.57, 5.07, 5.37], [3.37, 4.35, 1.15], [0.91, 5.36, 7.23], [7.27, 5.77, 5.77], [7.88, 0.03, 2.35], [8.29, 1.25, 9.68], [1.74, 4.7, 2.9], [5.55, 3.11, 7.85], [1.02, 4.98, 0.48], [5.64, 10.55, 2.97], [1.84, 0.41, 8.64], [4.44, 2.13, 0.54], [3.4, 4.21, 7.49], [8.2, 9.1, 0.78], [3.67, 1.95, 6.61], [10.93, 9.9, 9.15], [2.97, 0.23, 10.81], [1.71, 9.38, 2.76], [10.16, 7.57, 1.4], [10.83, 2.17, 5.37], [1.32, 0.62, 3.74], [8.85, 5.9, 0.03], [4.33, 3.97, 9.89], [3.97, 8.84, 3.14], [9.76, 0.17, 4.39], [3.58, 8.89, 0.76], [9.01, 6.8, 3.76], [0.91, 7.29, 5.7], [5.89, 8.58, 1.68], [1.34, 7.84, 9.47], [11.04, 5.87, 9.62], [1.9, 4.59, 9.34], [9.54, 2.22, 8.02], [4.15, 6.8, 1.81], [3.79, 10.75, 7.21], [0.98, 0.5, 1.42], [7.7, 2.2, 1.01], [1.7, 7.09, 1.52], [7.72, 7.03, 1.7], [9.56, 6.18, 6.19], [9.87, 7.97, 10.27], [9.97, 4.45, 7.82], [6.24, 2.39, 10.04], [7.75, 3.76, 8.54], [3.23, 8.62, 5.55], [8.45, 1.98, 3.54], [0.26, 7.38, 3.43]], "W": [[8.73, 6.3, 8.66], [9.96, 9.42, 2.86], [2.66, 6.93, 3.83], [0.55, 9.59, 4.92], [3.87, 1.77, 9.07], [1.52, 9.51, 7.26], [3.41, 0.05, 2.0], [10.7, 7.73, 7.79], [2.21, 2.76, 4.84]], "Zr": [[0.97, 9.32, 0.32], [6.12, 11.03, 0.14], [11.03, 4.91, 4.75], [9.94, 0.03, 7.02], [1.89, 2.63, 11.06], [5.75, 8.68, 7.18], [2.89, 6.9, 7.44], [10.93, 2.59, 2.62], [3.72, 11.06, 4.77], [6.15, 7.69, 10.41], [5.74, 5.64, 8.12], [6.37, 0.59, 8.05], [8.31, 4.46, 2.83], [9.78, 3.53, 10.59], [5.24, 3.76, 5.36], [8.28, 3.28, 6.01], [1.06, 2.75, 7.74], [9.5, 0.22, 0.51], [6.02, 4.65, 0.79], [7.17, 0.12, 5.01], [3.79, 9.48, 9.35], [8.25, 9.37, 8.98], [5.77, 2.15, 2.82], [8.71, 8.52, 5.64], [3.31, 6.39, 10.49], [6.13, 6.55, 3.58]]}}, "density": {"method": "The volume that VASP's r²SCAN gave after the learned potential's quench.", "known_error": "Against 31 measured amorphous metals it was 3% high on average, and its root-mean-square error in a change was 9%.", "g_per_cm3": 9.03}, "resistivity": {"method": "Calculated by the Kubo–Greenwood formula, in r²SCAN without spin, by our plane-wave PAW DFT code, at 500 eV on a shifted 3×3×3 mesh. The formula's delta function is broadened to a half-width of 0.1 eV at 1/e of its height. The conductivity is averaged over the axes. The structure is VASP's relaxed one, with no thermal motion, so the temperature enters only by the Fermi function. Spin–orbit coupling, localisation beyond the cell, and a real sample's impurities, voids and surfaces are left out.", "known_error": "It narrowly missed our bar on 93 measured amorphous metals with under 40% of Mn, Fe and Co. It was about 10% low on average, and the root-mean-square error of the logarithm was 26% (32% among films), against 53% for one constant. By a split made afterwards, the 71 that are based on transition metals give 21% against 28%, with 83% of clearly different pairs in the right order, where our bar is 85%. All ten that measure over 300 µΩ cm came out at 0.4 to 0.7 of that. Only one of the 93 held nitrogen, and none was a boride or phosphide of an early transition metal.", "at_300_k_microohm_cm": 191.0, "at_other_broadenings_microohm_cm": {"0.05 eV": 199.0, "0.2 eV": 182.0, "0.4 eV": 182.0}, "notes_on_the_results": {"cautions": ["Among the checked alloys that were calculated at 100 to 200 µΩ cm, one constant did as well as this method (22%), so a small difference from another such alloy may not be real."]}}, "density_of_states": {"method": "Our sums over the same levels, in r²SCAN without spin, by our plane-wave PAW DFT code, each broadened by exp(−x²/s²) with s = 0.15 eV, and counting both spins.", "known_error": "It wasn't checked against measurements. A measured Sommerfeld coefficient is larger than the bare one, by the electrons' coupling to vibrations and spins.", "at_the_fermi_level_per_ev_and_atom": 0.69}, "run_times": ["r²SCAN ground state and Kubo–Greenwood sums in our DFT code (100 atoms): 284 s on 16 vCPUs (AMD EPYC)."]}